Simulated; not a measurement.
{"formula": "Y2Co2Ga3", "space_group": "C2/m", "property": "magnetic ordering temperature, exchange couplings and magnons", "method": {"name": "r²SCAN linear response, with a classical Monte Carlo", "program": "The DFT code and UppASD 6.0.2"}, "notes": ["The spins are turned slightly, with all the electrons free to relax, and the energy is mapped on E = −Σ J e·e over pairs of unit vectors, so a positive J favours parallel spins.", "The model leaves out anisotropy, which can hold a collinear order against a small gain.", "The Curie–Weiss temperature is much rougher than an ordering temperature, and can have the wrong sign where couplings compete.", "A coupling's neighbours are the number of such pairs that an atom of its first site has, on average.", "The remaining notes are on the crystal's structure and ground state.", "r²SCAN puts the magnetic metals Cr, Fe and Co too low in energy beside many of their compounds, so one that has been made can seem unstable, most of all where that element is among its competing phases.", "r²SCAN can give a metal moments that are too large, or that the real one lacks, and can choose the wrong order."], "caution": "Some of these results are doubtful; see the notes after them.", "structure": {"cell": {"a": 10.046, "b": 3.954, "c": 6.904, "beta": 116.62}, "sites": [["Y", "4i", 0.3567, 0, 0.2281], ["Co", "4i", 0.3699, 0, 0.8037], ["Ga", "2a", 0, 0, 0], ["Ga", "4i", 0.1452, 0, 0.4453]], "relaxed_in": "r²SCAN", "starting_structure": "a calculated one from the Alexandria database"}, "values": {"neel_temperature_K": null, "mean_field_temperature_K": null, "curie_weiss_temperature_K": -297, "model_keeps_the_order": false, "magnon_bandwidth_meV": null, "mean_spins_with_what_they_induce_μB": {"Co": 0.59}, "chief_couplings": [{"pair": "Co–Co", "distance_Å": 2.8, "neighbours": 1, "spins": "opposed", "J_meV": -14.6}, {"pair": "Co–Co", "distance_Å": 3.95, "neighbours": 2, "spins": "opposed", "J_meV": -15.4}, {"pair": "Co–Co", "distance_Å": 4.27, "neighbours": 2, "spins": "half opposed", "J_meV": -8.2}, {"pair": "Co–Co", "distance_Å": 4.79, "neighbours": 2, "spins": "half opposed", "J_meV": -5.0}, {"pair": "Co–Co", "distance_Å": 4.84, "neighbours": 2, "spins": "parallel", "J_meV": 4.1}, {"pair": "Co–Co", "distance_Å": 5.4, "neighbours": 4, "spins": "half opposed", "J_meV": -1.0}, {"pair": "Co–Co", "distance_Å": 6.7, "neighbours": 1, "spins": "opposed", "J_meV": -6.0}]}, "ground_state": {"method": "r²SCAN", "program": "dft", "energy_above_hull_meV_per_atom": 97, "magnetic_order": "antiferromagnetic"}, "notes_on_the_results": {"notes": ["The state that began with all its spins parallel has lost its moments, and lies 20 meV per spin above this order in r²SCAN, which is far less than parallel spins do in the model. So its spins don't follow the model, and none of these values can be relied on.", "In this calculation it is a metal.", "All of one atom's couplings add up to: Co +60.6 meV. In such a sum each counts as positive where it favours this order. The model fades them out between 12 and 24 Å, and each sum is of the faded ones, though the chief couplings are given whole. In the model, parallel spins lie 68 meV per spin above this order, with the structure held.", "Cooled in UppASD, the model ends in a spiral or canted state, 4.2 meV per spin below this order. That gain is 12.4% of the cooled state's energy. In that state the Co–Co pairs at 4.27 Å that are parallel in this order have a mean cosine of −0.36, and the Co–Co pairs at 6.70 Å that are opposed in this order have a mean cosine of +0.73.", "In a classical Monte Carlo (UppASD) the cooled state orders at 137 K, against 265 K in mean field. Since that state isn't the collinear order that was calculated, neither of its temperatures is given as a value. Couplings from small turns may not hold so far from the calculated order, so they suggest only that turning some spins would lower it. Moments this small change their size as they turn, which the model leaves out, so the temperatures may be wrong by a factor of two or more.", "The response is on a k-mesh of 432 points, with a smearing of 0.1 eV.", "A metal's distant couplings converge slowly. In our test on 142 metals of up to 16 atoms, by the force theorem, a k-mesh 1.5 times as fine, with the couplings faded out by 36 Å, changed the mean-field temperature by a median 1%. It changed those stiffnesses and magnon speeds that we would give as values by a median 3%, and one in ten by over 14%, and it reversed the order's stability against small turns in 9 of the metals.", "The remaining notes are on the crystal's structure and ground state.", "In its magnetic order, a distortion strains the crystal by up to 0.2% and shifts atoms by up to 0.01 Å, which is averaged out in the structure that is given."]}, "run_times": {"this_property": ["r²SCAN single point (14 atoms, 60 k-points, spin-polarised, light settings): 9 s on 16 vCPUs (AMD EPYC).", "r²SCAN single point with exchange couplings (14 atoms, 432 k-points, spin-polarised): 54 min on 16 vCPUs (Intel Xeon).", "UppASD, classical Heisenberg Monte Carlo temperature scan with the model's ground state (4 spins and 1,868 couplings per cell, supercells of some thousands of spins): 11 min on 2 vCPUs (AMD EPYC).", "Together these used 15 vCPU-hours."]}}